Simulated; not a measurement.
{"series": "Loss of X from GeFX3 as a radical, in the gas", "what_changes": "the ligand X", "about": "These values are gathered from the members' own records, and the series may have further members that aren't given here. A pair of members is compared in the methods that have both. The methods disagree on it if two put it in opposite orders, each by more than any stated margin, and it's otherwise too close to tell if one is within that margin. Signs are counted likewise. A percentage is null where the mean size is within the margin. Agreement between methods doesn't show that they're right.", "quantities": [{"quantity": "the reaction's enthalpy at 298 K, in kJ/mol", "methods_and_checks": ["Single points, in Gaussian bases, on PBE0-D3(BJ) structures, with shared vibrational and spin–orbit terms. CCSD(T) is in a triple-zeta basis, with MP2's correction to quadruple zeta. A member may never have been made. The check that follows covers only the members that are marked as within it. On 36 measured main-group bond enthalpies (nearly all to H, halogens or alkyls, and none of them to Ga or In), ωB97M-V is off by a mean of 10 kJ/mol (3.1%), and passes the marks that were set beforehand."], "members": [{"member": "GeH3F (X = H)", "note": "It's within the check.", "ωB97M-V": 349.1, "PBE0-D3(BJ)": 339.6, "r²SCAN-D4": 340.9, "ωB97M(2)": 355.5, "CCSD(T)": 359.0}, {"member": "GeMe3F (X = Me)", "note": "It's within the check.", "ωB97M-V": 340.3, "PBE0-D3(BJ)": 332.5, "r²SCAN-D4": 315.2, "ωB97M(2)": 348.0, "CCSD(T)": 346.0}, {"member": "GeFCl3 (X = Cl)", "note": "It's within the check.", "ωB97M-V": 374.6, "PBE0-D3(BJ)": 370.6, "r²SCAN-D4": 368.5, "ωB97M(2)": 381.6, "CCSD(T)": 380.3}, {"member": "GeF(OH)3 (X = OH, hydroxo)", "ωB97M-V": 429.1, "PBE0-D3(BJ)": 418.5, "r²SCAN-D4": 413.6, "ωB97M(2)": 440.4, "CCSD(T)": 446.4}], "agreement": {"margin": 4.0, "all methods": {"on_each_member's_sign": {"agree": 4, "disagree": 0}, "on_each_pair's_order": {"agree": 6, "disagree": 0}}, "PBE0-D3(BJ) against ωB97M-V": {"on_each_member's_sign": {"agree": 4, "disagree": 0}, "on_each_pair's_order": {"agree": 6, "disagree": 0}, "mean_difference": -7.98, "mean_absolute_difference_as_percent_of_the_mean_size": 2.1, "mean_absolute_difference_in_changes_between_members_as_percent_of_their_mean_size": 7.4}, "r²SCAN-D4 against ωB97M-V": {"on_each_member's_sign": {"agree": 4, "disagree": 0}, "on_each_pair's_order": {"agree": 6, "disagree": 0}, "mean_difference": -13.7, "mean_absolute_difference_as_percent_of_the_mean_size": 3.7, "mean_absolute_difference_in_changes_between_members_as_percent_of_their_mean_size": 22.0}, "ωB97M(2) against ωB97M-V": {"on_each_member's_sign": {"agree": 4, "disagree": 0}, "on_each_pair's_order": {"agree": 6, "disagree": 0}, "mean_difference": 8.1, "mean_absolute_difference_as_percent_of_the_mean_size": 2.2, "mean_absolute_difference_in_changes_between_members_as_percent_of_their_mean_size": 5.3}, "CCSD(T) against ωB97M-V": {"on_each_member's_sign": {"agree": 4, "disagree": 0}, "on_each_pair's_order": {"agree": 6, "disagree": 0}, "mean_difference": 9.65, "mean_absolute_difference_as_percent_of_the_mean_size": 2.6, "mean_absolute_difference_in_changes_between_members_as_percent_of_their_mean_size": 13.4}}}, {"quantity": "the length of the bond that breaks, in Å", "methods_and_checks": ["Relaxed in PBE0-D3(BJ), in the DFT code. On 33 measured gas-phase bond lengths, PBE0-D3(BJ) is off by a mean of 0.009 Å (0.5%), and passes the marks that were set beforehand."], "members": [{"member": "GeH3F (X = H)", "PBE0-D3(BJ)": 1.524}, {"member": "GeMe3F (X = Me)", "PBE0-D3(BJ)": 1.936}, {"member": "GeFCl3 (X = Cl)", "PBE0-D3(BJ)": 2.103}, {"member": "GeF(OH)3 (X = OH, hydroxo)", "PBE0-D3(BJ)": 1.74}]}]}